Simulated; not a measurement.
{"material": "amorphous Ta₀.₇P₀.₃O₂.₅ on InGaSb₂", "family": "amorphous insulators on silicon, germanium and other cubic channels", "design": {"channel": "InGaSb2", "host": "Ta", "guest": "P", "share": 0.3, "nitrogen": 0}, "what": "one periodic stack of amorphous Ta₀.₇P₀.₃O₂.₅ and InGaSb₂(001), with two interfaces", "formula": "Ga24In24Ta32O127P14Sb40", "method": "A stack is periodic, with two abrupt interfaces on InGaSb₂(001), and has no native oxide, interlayer, hydrogen or fixed charge. Both of the channel's faces end in Ga and In. The insulator has just enough extra anions to take the electrons of the faces' cut bonds. The channel is an unstrained, ordered cell of eight atoms, and not a random alloy. The insulator was melted and quenched between the faces by the learned potential PET-MAD, with every mass set to 25 u, under restraints that keep the channel whole, its back bonds free of anions, the anions apart and the film unpolarised. Then r²SCAN relaxed it for up to about eight steps at one k-point, with the channel's inner planes held, and lined up the two sides by the potentials at their atoms. The insulator's edges are medians over 6 cells of the glass alone, which PET-MAD quenched and r²SCAN relaxed. They are from PBE0 with 1/ε∞ of exact exchange, in one snapshot of PET-MAD's zero-point and 300 K vibrations. The channel's edges are HSE06's at r²SCAN's lattice, with the valence edge raised as spin–orbit coupling raises r²SCAN's. The code is our DFT code, but for the channel's lattice and spin–orbit shift and the glass's ε∞, which are VASP's.", "check_against_measurements": {"summary": "This method failed its check, against internal photoemission from one group on 12 channels and photoemission from seven groups on silicon. Between channels, a change in the insulator's conduction edge over the channel's valence edge was 0.68 eV off (root mean square), where 0.5 was allowed and predicting no change gives 0.70. A change of insulator was 0.69 eV off for electrons, against 0.64, and 0.87 for holes, against 0.92. Without silica, both were about twice as far off as predicting no change. Against internal photoemission, the conduction edges of insulators other than silica lay 0.5 eV too low on silicon, on average, and 0.5 eV too high on germanium. Barriers for holes were 0.7 eV too high on average, and Al₂O₃'s and HfO₂'s on silicon 0.9 to 2.3 eV too high. Nine of the alloy channels weren't compared, SiGe among them. The channel's gap, which the barrier for electrons subtracts, is unchecked, as are the density, the permittivity and the bonds.", "properties": {}}, "caveats": ["The potential feels no long-range field, and it sets where the ions near the interface end up, and so the interface's dipole. Melting eight pairs again in r²SCAN moved their mean barriers by up to 0.7 eV, and the standard errors leave that out.", "A stack has a gap if r²SCAN gives it over 0.3 eV at its one k-point. The others are averaged in, and the mean is unsound if they are the majority.", "By our own rule, a cell is partly crystallised if its cations' strongest Bragg peak is over half a perfect crystal's. Glassy ones have 0.15 to 0.4 of it, and some lie between.", "The hybrid's gaps of these glasses can miss those of real films by about 2 eV either way. Silica's is 9.9 eV against a measured 8.9 (Afanas'ev and Stesmans, 2000)."], "caution": "Some of these results are doubtful; see the notes after them.", "this_stack": {"electron_barrier_ev": 2.03, "hole_barrier_ev": 3.929, "r2scan_gap_at_one_k_point_ev": 0.954}, "mean_of_all_stacks": {"electron_barrier_ev": 1.949, "hole_barrier_ev": 4.01, "percent_with_a_gap": 90.0}, "partly_crystallised": false, "strongest_bragg_peak_of_the_cations": 0.187, "mean_atom_of_the_channel_faces": {"bonds_to_insulator_anions": 2.188, "bonds_to_insulator_cations": 0.188, "bonds_along_the_face": 0.0, "share_with_under_four_bonds": 0.062}, "largest_force_left_ev_angstrom": 0.31, "quench_ps": 14.1, "structure_from_learned_potential": {"lattice_angstrom": [[12.697, 0.0, 0.0], [0.0, 12.697, 0.0], [0.0, 0.0, 34.233]], "sites_fractional": [["Ga", 0.0448, 0.0246, 0.4667], ["In", 0.2205, 0.2355, 0.4772], ["Ga", 0.9769, 0.5002, 0.4517], ["In", 0.2345, 0.7312, 0.4529], ["Ga", 0.5121, 0.0093, 0.4535], ["In", 0.8128, 0.2625, 0.4783], ["Ga", 0.4611, 0.4363, 0.4671], ["In", 0.7523, 0.7861, 0.466], ["Sb", 0.1195, 0.3719, 0.4185], ["Sb", 0.3713, 0.1351, 0.4203], ["Sb", 0.1081, 0.8748, 0.4144], ["Sb", 0.3871, 0.6091, 0.415], ["Sb", 0.6241, 0.353, 0.4263], ["Sb", 0.9031, 0.1316, 0.4196], ["Sb", 0.6091, 0.8668, 0.411], ["Sb", 0.8735, 0.6477, 0.4122], ["Ga", 0.0042, 0.2534, 0.3699], ["In", 0.2513, 0.9995, 0.3723], ["Ga", 0.9993, 0.753, 0.3674], ["In", 0.2471, 0.4982, 0.3698], ["Ga", 0.5003, 0.2499, 0.3739], ["In", 0.7554, 0.0052, 0.3732], ["Ga", 0.4907, 0.7381, 0.3682], ["In", 0.7406, 0.4965, 0.375], ["Sb", 0.1164, 0.125, 0.3245], ["Sb", 0.3836, 0.375, 0.3245], ["Sb", 0.1164, 0.625, 0.3245], ["Sb", 0.3836, 0.875, 0.3245], ["Sb", 0.6164, 0.125, 0.3245], ["Sb", 0.8836, 0.375, 0.3245], ["Sb", 0.6164, 0.625, 0.3245], ["Sb", 0.8836, 0.875, 0.3245], ["Ga", 0.0, 0.0, 0.2782], ["In", 0.25, 0.25, 0.2782], ["Ga", 0.0, 0.5, 0.2782], ["In", 0.25, 0.75, 0.2782], ["Ga", 0.5, 0.0, 0.2782], ["In", 0.75, 0.25, 0.2782], ["Ga", 0.5, 0.5, 0.2782], ["In", 0.75, 0.75, 0.2782], ["Sb", 0.1164, 0.375, 0.2318], ["Sb", 0.3836, 0.125, 0.2318], ["Sb", 0.1164, 0.875, 0.2318], ["Sb", 0.3836, 0.625, 0.2318], ["Sb", 0.6164, 0.375, 0.2318], ["Sb", 0.8836, 0.125, 0.2318], ["Sb", 0.6164, 0.875, 0.2318], ["Sb", 0.8836, 0.625, 0.2318], ["Ga", 0.0, 0.25, 0.1855], ["In", 0.25, 0.0, 0.1855], ["Ga", 0.0, 0.75, 0.1855], ["In", 0.25, 0.5, 0.1855], ["Ga", 0.5, 0.25, 0.1855], ["In", 0.75, 0.0, 0.1855], ["Ga", 0.5, 0.75, 0.1855], ["In", 0.75, 0.5, 0.1855], ["Sb", 0.1164, 0.125, 0.1391], ["Sb", 0.3836, 0.375, 0.1391], ["Sb", 0.1164, 0.625, 0.1391], ["Sb", 0.3836, 0.875, 0.1391], ["Sb", 0.6164, 0.125, 0.1391], ["Sb", 0.8836, 0.375, 0.1391], ["Sb", 0.6164, 0.625, 0.1391], ["Sb", 0.8836, 0.875, 0.1391], ["Ga", 0.9976, 0.0038, 0.0898], ["In", 0.2415, 0.2572, 0.0906], ["Ga", 0.9962, 0.5061, 0.0951], ["In", 0.249, 0.7472, 0.0915], ["Ga", 0.5025, 0.9983, 0.0952], ["In", 0.7579, 0.2395, 0.0921], ["Ga", 0.4959, 0.505, 0.0949], ["In", 0.7466, 0.7541, 0.0906], ["Sb", 0.1184, 0.4046, 0.0458], ["Sb", 0.3705, 0.1043, 0.05], ["Sb", 0.111, 0.8699, 0.0449], ["Sb", 0.3922, 0.6304, 0.0468], ["Sb", 0.6229, 0.3811, 0.0527], ["Sb", 0.8887, 0.132, 0.0387], ["Sb", 0.6229, 0.8956, 0.0472], ["Sb", 0.8986, 0.6391, 0.0493], ["Ga", 0.9737, 0.3089, 0.002], ["In", 0.2507, 0.9753, 0.9963], ["Ga", 0.9842, 0.777, 0.9906], ["In", 0.2499, 0.5377, 0.9941], ["Ga", 0.475, 0.263, 0.0248], ["In", 0.7883, 0.9648, 0.9937], ["Ga", 0.4874, 0.7888, 0.0056], ["In", 0.771, 0.5026, 0.0111], ["P", 0.376, 0.7929, 0.6498], ["O", 0.7469, 0.9407, 0.877], ["O", 0.0279, 0.5788, 0.5969], ["O", 0.2528, 0.173, 0.8585], ["O", 0.7424, 0.119, 0.9064], ["P", 0.1457, 0.1968, 0.9525], ["Ta", 0.2875, 0.7839, 0.9357], ["P", 0.9637, 0.4777, 0.5943], ["Ta", 0.097, 0.4656, 0.85], ["O", 0.9169, 0.2875, 0.5305], ["Ta", 0.376, 0.7813, 0.739], ["O", 0.1525, 0.728, 0.6078], ["O", 0.6142, 0.7101, 0.9015], ["O", 0.4823, 0.071, 0.7583], ["Ta", 0.4879, 0.1633, 0.7077], ["Ta", 0.7068, 0.712, 0.8592], ["P", 0.6326, 0.3917, 0.5541], ["O", 0.8064, 0.001, 0.6634], ["O", 0.4546, 0.8024, 0.7791], ["O", 0.0304, 0.9511, 0.7669], ["O", 0.6296, 0.2745, 0.8761], ["O", 0.8907, 0.8049, 0.6586], ["O", 0.1593, 0.0147, 0.7041], ["O", 0.2269, 0.6709, 0.9605], ["Ta", 0.1676, 0.8987, 0.7459], ["O", 0.3462, 0.3816, 0.6067], ["P", 0.03, 0.2934, 0.5439], ["O", 0.2728, 0.8731, 0.4842], ["O", 0.5064, 0.2723, 0.6697], ["O", 0.0685, 0.2002, 0.5689], ["O", 0.2955, 0.9963, 0.5575], ["Ta", 0.5988, 0.158, 0.582], ["O", 0.4258, 0.4624, 0.7549], ["O", 0.3403, 0.6815, 0.6506], ["Ta", 0.9521, 0.5286, 0.7772], ["O", 0.4757, 0.9512, 0.5016], ["O", 0.0041, 0.7281, 0.9402], ["O", 0.3375, 0.1522, 0.7016], ["P", 0.7589, 0.0013, 0.9164], ["O", 0.0503, 0.6426, 0.665], ["O", 0.2639, 0.2418, 0.9432], ["O", 0.9848, 0.6428, 0.7454], ["O", 0.2409, 0.7886, 0.8829], ["O", 0.368, 0.0562, 0.817], ["O", 0.7138, 0.4142, 0.6801], ["O", 0.0741, 0.3331, 0.8727], ["O", 0.6644, 0.2761, 0.5461], ["O", 0.8491, 0.0174, 0.5864], ["O", 0.831, 0.3088, 0.9084], ["Ta", 0.3528, 0.5121, 0.6323], ["O", 0.6564, 0.24, 0.6222], ["P", 0.3335, 0.5133, 0.7315], ["O", 0.6813, 0.8584, 0.6192], ["Ta", 0.1586, 0.8924, 0.8546], ["P", 0.4836, 0.0787, 0.8022], ["Ta", 0.7156, 0.4563, 0.824], ["O", 0.9852, 0.5756, 0.828], ["O", 0.118, 0.5845, 0.8838], ["O", 0.3209, 0.2895, 0.7789], ["O", 0.4693, 0.2114, 0.573], ["O", 0.6416, 0.0606, 0.5415], ["Ta", 0.7945, 0.2175, 0.8662], ["O", 0.8416, 0.4358, 0.4717], ["P", 0.9126, 0.9373, 0.7615], ["O", 0.4489, 0.5564, 0.4984], ["Ta", 0.9542, 0.952, 0.5564], ["O", 0.2821, 0.44, 0.9444], ["O", 0.7713, 0.6622, 0.5058], ["O", 0.8699, 0.0302, 0.7369], ["O", 0.428, 0.7368, 0.9186], ["O", 0.075, 0.2897, 0.9624], ["O", 0.4284, 0.119, 0.8833], ["O", 0.2708, 0.2173, 0.5497], ["Ta", 0.3454, 0.6015, 0.5326], ["O", 0.6799, 0.8197, 0.825], ["P", 0.339, 0.3382, 0.9511], ["O", 0.1367, 0.2893, 0.7268], ["Ta", 0.5545, 0.9218, 0.6477], ["O", 0.4558, 0.8311, 0.6176], ["Ta", 0.851, 0.4775, 0.6824], ["Ta", 0.3597, 0.8917, 0.5247], ["O", 0.6751, 0.9671, 0.9461], ["O", 0.0787, 0.8232, 0.7083], ["O", 0.4565, 0.0198, 0.6739], ["O", 0.4333, 0.3632, 0.844], ["O", 0.6683, 0.6064, 0.8262], ["O", 0.9741, 0.561, 0.5025], ["O", 0.0444, 0.7959, 0.8602], ["P", 0.3283, 0.0825, 0.8609], ["O", 0.6409, 0.0715, 0.4689], ["O", 0.9334, 0.1716, 0.8574], ["O", 0.7941, 0.3292, 0.8278], ["O", 0.3678, 0.6289, 0.7317], ["O", 0.3155, 0.9295, 0.7284], ["Ta", 0.8241, 0.4528, 0.9238], ["O", 0.7392, 0.9208, 0.5045], ["O", 0.2303, 0.4836, 0.7502], ["O", 0.9251, 0.4401, 0.7246], ["P", 0.5242, 0.667, 0.9303], ["O", 0.7373, 0.4803, 0.8784], ["O", 0.287, 0.9804, 0.8762], ["O", 0.2379, 0.091, 0.6266], ["O", 0.5168, 0.2673, 0.7449], ["O", 0.3801, 0.3357, 0.9933], ["O", 0.8603, 0.9358, 0.8018], ["Ta", 0.6019, 0.3699, 0.6468], ["Ta", 0.8339, 0.5351, 0.5149], ["O", 0.8867, 0.8352, 0.7385], ["O", 0.9673, 0.9443, 0.5026], ["O", 0.8411, 0.6169, 0.6876], ["Ta", 0.083, 0.1785, 0.8568], ["O", 0.389, 0.7543, 0.5396], ["O", 0.3362, 0.4765, 0.6889], ["O", 0.8552, 0.8221, 0.0018], ["O", 0.8654, 0.5021, 0.5707], ["Ta", 0.1963, 0.0986, 0.5743], ["O", 0.5621, 0.7069, 0.9709], ["Ta", 0.9959, 0.6747, 0.8904], ["O", 0.5059, 0.5535, 0.9265], ["Ta", 0.4565, 0.3432, 0.7868], ["P", 0.7087, 0.0378, 0.5044], ["O", 0.5566, 0.0036, 0.8229], ["O", 0.7382, 0.113, 0.8287], ["O", 0.1409, 0.0988, 0.4956], ["O", 0.293, 0.4577, 0.5406], ["Ta", 0.7134, 0.9701, 0.8195], ["O", 0.3861, 0.5879, 0.5875], ["Ta", 0.3684, 0.3335, 0.5517], ["O", 0.2911, 0.8793, 0.6524], ["O", 0.2295, 0.6433, 0.5039], ["O", 0.9282, 0.441, 0.6354], ["O", 0.0444, 0.4166, 0.7915], ["O", 0.8773, 0.3975, 0.979], ["O", 0.4336, 0.3149, 0.9242], ["O", 0.8081, 0.5091, 0.7838], ["O", 0.0852, 0.9943, 0.5747], ["O", 0.1605, 0.1206, 0.9857], ["O", 0.8482, 0.7032, 0.8735], ["Ta", 0.727, 0.0117, 0.7129], ["O", 0.1115, 0.1478, 0.9146], ["O", 0.1068, 0.327, 0.5129], ["Ta", 0.82, 0.8987, 0.6244], ["O", 0.9153, 0.8303, 0.5815], ["O", 0.6597, 0.4258, 0.5962], ["O", 0.6923, 0.462, 0.5259], ["O", 0.8046, 0.1095, 0.5063], ["O", 0.1953, 0.5396, 0.6316], ["O", 0.5042, 0.1942, 0.8164], ["O", 0.8661, 0.9857, 0.9357], ["O", 0.6396, 0.9035, 0.6925], ["O", 0.5772, 0.0374, 0.6147], ["O", 0.382, 0.3271, 0.4932], ["O", 0.032, 0.3896, 0.5769], ["O", 0.2199, 0.4432, 0.8274], ["O", 0.0888, 0.0246, 0.8552], ["O", 0.5047, 0.4788, 0.6447], ["Ta", 0.9648, 0.7368, 0.7003], ["P", 0.1171, 0.6319, 0.627], ["Ta", 0.2849, 0.0271, 0.6781], ["O", 0.5955, 0.4062, 0.8007], ["O", 0.5131, 0.4034, 0.5489], ["O", 0.3724, 0.8503, 0.9817], ["O", 0.1134, 0.2207, 0.8056], ["O", 0.2022, 0.9014, 0.9463], ["O", 0.2287, 0.7642, 0.7515], ["O", 0.6867, 0.9759, 0.764], ["Ta", 0.1743, 0.3329, 0.7725], ["O", 0.9364, 0.5328, 0.9073], ["Ta", 0.4902, 0.2611, 0.8752], ["O", 0.7321, 0.5302, 0.9544], ["O", 0.197, 0.9004, 0.8029], ["O", 0.6396, 0.1234, 0.7021], ["O", 0.4524, 0.8091, 0.6863]]}, "structure_after_r2scan": {"lattice_angstrom": [[12.697, 0.0, 0.0], [0.0, 12.697, 0.0], [0.0, 0.0, 34.233]], "sites_fractional": [["Ga", 0.0576, 0.0012, 0.468], ["In", 0.221, 0.22, 0.4748], ["Ga", 0.9881, 0.4919, 0.4521], ["In", 0.2485, 0.7166, 0.4501], ["Ga", 0.5243, 0.9969, 0.4576], ["In", 0.8138, 0.2612, 0.4727], ["Ga", 0.4711, 0.407, 0.4775], ["In", 0.7666, 0.7695, 0.4671], ["Sb", 0.1263, 0.3646, 0.418], ["Sb", 0.3816, 0.1224, 0.4227], ["Sb", 0.1214, 0.8648, 0.4138], ["Sb", 0.4063, 0.6043, 0.4138], ["Sb", 0.6209, 0.3452, 0.4271], ["Sb", 0.9136, 0.1193, 0.4212], ["Sb", 0.6176, 0.8559, 0.414], ["Sb", 0.8868, 0.642, 0.4132], ["Ga", 0.0037, 0.2517, 0.3701], ["In", 0.2552, 0.0001, 0.3718], ["Ga", 0.0017, 0.7548, 0.3665], ["In", 0.2522, 0.5023, 0.3706], ["Ga", 0.4971, 0.246, 0.3732], ["In", 0.755, 0.0018, 0.3744], ["Ga", 0.4916, 0.7413, 0.3672], ["In", 0.7406, 0.4965, 0.3761], ["Sb", 0.1164, 0.125, 0.3245], ["Sb", 0.3836, 0.375, 0.3245], ["Sb", 0.1164, 0.625, 0.3245], ["Sb", 0.3836, 0.875, 0.3245], ["Sb", 0.6164, 0.125, 0.3245], ["Sb", 0.8836, 0.375, 0.3245], ["Sb", 0.6164, 0.625, 0.3245], ["Sb", 0.8836, 0.875, 0.3245], ["Ga", 0.0, 0.0, 0.2782], ["In", 0.25, 0.25, 0.2782], ["Ga", 0.0, 0.5, 0.2782], ["In", 0.25, 0.75, 0.2782], ["Ga", 0.5, 0.0, 0.2782], ["In", 0.75, 0.25, 0.2782], ["Ga", 0.5, 0.5, 0.2782], ["In", 0.75, 0.75, 0.2782], ["Sb", 0.1164, 0.375, 0.2318], ["Sb", 0.3836, 0.125, 0.2318], ["Sb", 0.1164, 0.875, 0.2318], ["Sb", 0.3836, 0.625, 0.2318], ["Sb", 0.6164, 0.375, 0.2318], ["Sb", 0.8836, 0.125, 0.2318], ["Sb", 0.6164, 0.875, 0.2318], ["Sb", 0.8836, 0.625, 0.2318], ["Ga", 0.0, 0.25, 0.1855], ["In", 0.25, 0.0, 0.1855], ["Ga", 0.0, 0.75, 0.1855], ["In", 0.25, 0.5, 0.1855], ["Ga", 0.5, 0.25, 0.1855], ["In", 0.75, 0.0, 0.1855], ["Ga", 0.5, 0.75, 0.1855], ["In", 0.75, 0.5, 0.1855], ["Sb", 0.1164, 0.125, 0.1391], ["Sb", 0.3836, 0.375, 0.1391], ["Sb", 0.1164, 0.625, 0.1391], ["Sb", 0.3836, 0.875, 0.1391], ["Sb", 0.6164, 0.125, 0.1391], ["Sb", 0.8836, 0.375, 0.1391], ["Sb", 0.6164, 0.625, 0.1391], ["Sb", 0.8836, 0.875, 0.1391], ["Ga", 0.9982, 0.0042, 0.0896], ["In", 0.2399, 0.2584, 0.0899], ["Ga", 0.9989, 0.5046, 0.0942], ["In", 0.2483, 0.7479, 0.0913], ["Ga", 0.499, 0.0014, 0.0949], ["In", 0.7575, 0.24, 0.0918], ["Ga", 0.4962, 0.505, 0.0946], ["In", 0.7445, 0.7568, 0.0897], ["Sb", 0.1244, 0.4101, 0.0437], ["Sb", 0.3636, 0.1015, 0.0482], ["Sb", 0.1033, 0.8636, 0.0449], ["Sb", 0.396, 0.635, 0.0462], ["Sb", 0.6166, 0.3758, 0.0513], ["Sb", 0.8922, 0.1374, 0.0381], ["Sb", 0.62, 0.8998, 0.0464], ["Sb", 0.8861, 0.6267, 0.0479], ["Ga", 0.9767, 0.3148, 0.001], ["In", 0.2395, 0.9709, 0.9957], ["Ga", 0.9654, 0.7657, 0.9944], ["In", 0.2674, 0.538, 0.9906], ["Ga", 0.4697, 0.2579, 0.0227], ["In", 0.7853, 0.9767, 0.9947], ["Ga", 0.4836, 0.7958, 0.0044], ["In", 0.7585, 0.4916, 0.007], ["P", 0.3613, 0.7793, 0.6483], ["O", 0.727, 0.9441, 0.879], ["O", 0.0246, 0.566, 0.5954], ["O", 0.2519, 0.1774, 0.8577], ["O", 0.7531, 0.1234, 0.905], ["P", 0.1453, 0.1977, 0.9517], ["Ta", 0.2812, 0.783, 0.934], ["P", 0.9638, 0.4622, 0.5932], ["Ta", 0.0943, 0.4734, 0.8489], ["O", 0.9099, 0.2892, 0.5272], ["Ta", 0.3641, 0.778, 0.7385], ["O", 0.1641, 0.7037, 0.5976], ["O", 0.5963, 0.6641, 0.9001], ["O", 0.4693, 0.0632, 0.7565], ["Ta", 0.474, 0.1497, 0.7038], ["Ta", 0.6947, 0.6774, 0.8596], ["P", 0.6296, 0.3672, 0.5486], ["O", 0.79, 0.973, 0.6665], ["O", 0.4444, 0.7999, 0.778], ["O", 0.0145, 0.9318, 0.7668], ["O", 0.6267, 0.2685, 0.8719], ["O", 0.8972, 0.7945, 0.6529], ["O", 0.1487, 0.0085, 0.7032], ["O", 0.2214, 0.6697, 0.9585], ["Ta", 0.1574, 0.895, 0.7461], ["O", 0.3513, 0.3653, 0.607], ["P", 0.0238, 0.2833, 0.5407], ["O", 0.2901, 0.8613, 0.4792], ["O", 0.5036, 0.2534, 0.6649], ["O", 0.053, 0.1875, 0.5652], ["O", 0.2753, 0.9695, 0.5542], ["Ta", 0.6006, 0.1422, 0.5834], ["O", 0.4205, 0.4611, 0.7532], ["O", 0.3324, 0.6661, 0.6487], ["Ta", 0.9545, 0.5244, 0.7735], ["O", 0.4809, 0.9449, 0.5061], ["O", 0.9867, 0.7247, 0.9422], ["O", 0.3243, 0.1427, 0.696], ["P", 0.7522, 0.0056, 0.917], ["O", 0.0643, 0.6432, 0.6599], ["O", 0.2661, 0.2354, 0.9437], ["O", 0.9906, 0.6327, 0.7399], ["O", 0.2392, 0.7903, 0.8801], ["O", 0.3605, 0.0532, 0.8164], ["O", 0.7138, 0.4016, 0.6759], ["O", 0.0729, 0.3369, 0.8699], ["O", 0.6646, 0.2521, 0.5443], ["O", 0.831, 0.0073, 0.5914], ["O", 0.8217, 0.3131, 0.9004], ["Ta", 0.3539, 0.499, 0.6308], ["O", 0.6635, 0.2255, 0.6214], ["P", 0.3264, 0.5088, 0.7299], ["O", 0.6662, 0.8408, 0.6201], ["Ta", 0.1521, 0.8954, 0.8554], ["P", 0.4753, 0.0732, 0.8002], ["Ta", 0.7135, 0.4545, 0.8174], ["O", 0.9851, 0.578, 0.8235], ["O", 0.1085, 0.5949, 0.8828], ["O", 0.3153, 0.2891, 0.7781], ["O", 0.4718, 0.2021, 0.5739], ["O", 0.6485, 0.0404, 0.5449], ["Ta", 0.7894, 0.2107, 0.8601], ["O", 0.8465, 0.4287, 0.467], ["P", 0.8974, 0.9147, 0.7603], ["O", 0.438, 0.5404, 0.4966], ["Ta", 0.9167, 0.9466, 0.5476], ["O", 0.2751, 0.4338, 0.9413], ["O", 0.775, 0.6408, 0.5057], ["O", 0.8519, 0.0113, 0.7388], ["O", 0.421, 0.7308, 0.9176], ["O", 0.0801, 0.2935, 0.9623], ["O", 0.4261, 0.1177, 0.8814], ["O", 0.261, 0.1997, 0.5538], ["Ta", 0.3372, 0.5843, 0.5315], ["O", 0.6666, 0.8034, 0.8344], ["P", 0.3379, 0.3359, 0.9488], ["O", 0.1341, 0.2829, 0.7248], ["Ta", 0.5419, 0.9043, 0.6468], ["O", 0.4392, 0.8201, 0.616], ["Ta", 0.853, 0.4618, 0.6801], ["Ta", 0.3617, 0.8759, 0.5237], ["O", 0.6678, 0.9904, 0.9486], ["O", 0.0745, 0.8186, 0.7065], ["O", 0.4399, 0.0064, 0.671], ["O", 0.4356, 0.3635, 0.8401], ["O", 0.6539, 0.5991, 0.8166], ["O", 0.9797, 0.5395, 0.5047], ["O", 0.0354, 0.8035, 0.8633], ["P", 0.3237, 0.0837, 0.8602], ["O", 0.6647, 0.0498, 0.4733], ["O", 0.9313, 0.1755, 0.8532], ["O", 0.787, 0.3247, 0.8222], ["O", 0.3538, 0.6255, 0.7299], ["O", 0.3047, 0.9217, 0.7266], ["Ta", 0.8233, 0.4491, 0.9206], ["O", 0.7529, 0.896, 0.5124], ["O", 0.2238, 0.4777, 0.749], ["O", 0.9255, 0.4278, 0.7231], ["P", 0.5117, 0.662, 0.9344], ["O", 0.7398, 0.4971, 0.8709], ["O", 0.2802, 0.9843, 0.877], ["O", 0.2152, 0.064, 0.622], ["O", 0.5015, 0.259, 0.7396], ["O", 0.3821, 0.3381, 0.9904], ["O", 0.8438, 0.9046, 0.8006], ["Ta", 0.5992, 0.3559, 0.6445], ["Ta", 0.8382, 0.5148, 0.514], ["O", 0.8777, 0.8166, 0.7342], ["O", 0.9711, 0.916, 0.4978], ["O", 0.8499, 0.6021, 0.6819], ["Ta", 0.0805, 0.1829, 0.8557], ["O", 0.3855, 0.7367, 0.5373], ["O", 0.3297, 0.4693, 0.6879], ["O", 0.8461, 0.8328, 0.0054], ["O", 0.8622, 0.4838, 0.5714], ["Ta", 0.1724, 0.0726, 0.5668], ["O", 0.5646, 0.7273, 0.9671], ["Ta", 0.9846, 0.6797, 0.8915], ["O", 0.477, 0.5549, 0.9456], ["Ta", 0.4544, 0.3388, 0.7828], ["P", 0.7219, 0.0145, 0.5102], ["O", 0.5483, 0.999, 0.8217], ["O", 0.7387, 0.0952, 0.8265], ["O", 0.1455, 0.081, 0.5013], ["O", 0.2907, 0.4401, 0.5417], ["Ta", 0.7021, 0.9504, 0.8209], ["O", 0.3913, 0.5716, 0.5864], ["Ta", 0.3597, 0.3091, 0.5533], ["O", 0.2737, 0.8615, 0.652], ["O", 0.2257, 0.6277, 0.501], ["O", 0.9362, 0.4226, 0.6346], ["O", 0.0449, 0.4137, 0.7908], ["O", 0.8766, 0.3955, 0.9743], ["O", 0.4303, 0.3141, 0.9206], ["O", 0.809, 0.5085, 0.7792], ["O", 0.0506, 0.9845, 0.5684], ["O", 0.1533, 0.1172, 0.9837], ["O", 0.8375, 0.6958, 0.8732], ["Ta", 0.7093, 0.9913, 0.7142], ["O", 0.1075, 0.1549, 0.9132], ["O", 0.1027, 0.3096, 0.5095], ["Ta", 0.807, 0.8851, 0.6223], ["O", 0.8855, 0.8241, 0.5744], ["O", 0.6341, 0.4063, 0.5912], ["O", 0.698, 0.4356, 0.5229], ["O", 0.8285, 0.0699, 0.5162], ["O", 0.1948, 0.5207, 0.6274], ["O", 0.4985, 0.1897, 0.8131], ["O", 0.8577, 0.9768, 0.9352], ["O", 0.6172, 0.8867, 0.6936], ["O", 0.5706, 0.0252, 0.6164], ["O", 0.3692, 0.3026, 0.4951], ["O", 0.0338, 0.379, 0.5735], ["O", 0.2193, 0.4585, 0.8284], ["O", 0.0854, 0.0298, 0.8553], ["O", 0.5033, 0.4664, 0.6469], ["Ta", 0.9679, 0.7275, 0.6946], ["P", 0.1225, 0.6171, 0.6211], ["Ta", 0.2682, 0.017, 0.673], ["O", 0.5959, 0.3967, 0.7937], ["O", 0.5134, 0.3779, 0.5353], ["O", 0.3655, 0.8514, 0.9794], ["O", 0.1121, 0.2171, 0.8037], ["O", 0.1927, 0.8988, 0.9442], ["O", 0.2181, 0.7619, 0.754], ["O", 0.6708, 0.9501, 0.7651], ["Ta", 0.1695, 0.3283, 0.7702], ["O", 0.9346, 0.5299, 0.9044], ["Ta", 0.4867, 0.2593, 0.8716], ["O", 0.7219, 0.5189, 0.9494], ["O", 0.1867, 0.906, 0.8029], ["O", 0.6252, 0.1051, 0.7025], ["O", 0.4385, 0.7962, 0.6845]]}, "definitions": "The barrier for holes is the channel's valence edge less the insulator's, and that for electrons is the insulator's conduction edge less the channel's. By our own rule, the glass's valence edge passes over one filled level for every 20 anions, which in oxides usually puts it 0.2 to 0.7 eV under the highest, and with nitrogen can put it further. Its conduction edge passes over up to as many empty levels that are spread over fewer than ten atoms.", "notes_on_the_results": {"caveats": ["The channel has next to no gap in this calculation, and any that the real one has would lower the barrier for electrons."]}, "run_times": ["r²SCAN and HSE06 on the channel's crystal in our DFT code (8 atoms): 296 s on 16 vCPUs (Intel Xeon).", "melt, quench and vibrations of the glass with PET-MAD, 6 runs (105 atoms): 1,186 to 1,490 s each on 4 vCPUs (Intel Xeon).", "r²SCAN relaxation of the glass in our DFT code, 6 runs (105 atoms): 248 to 983 s each on 16 vCPUs (AMD EPYC, Intel Xeon).", "levels of the glass in our DFT code, once with HSE06 and twice with dielectric-dependent PBE0, 6 runs (105 atoms): 275 to 430 s each on 16 vCPUs (AMD EPYC, Intel Xeon).", "melt and quench of the insulator on the channel with PET-MAD, 10 runs (261 atoms): 1,205 to 3,281 s each on 16 vCPUs (AMD EPYC).", "r²SCAN relaxation of the stack in our DFT code, 10 runs (261 atoms): 444 to 1,252 s each on 16 vCPUs (AMD EPYC, Intel Xeon)."]}